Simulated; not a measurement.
{"material": "amorphous Si₀.₇Ta₀.₃O₁.₈₄N₀.₂ on 4H-SiC", "family": "amorphous insulators on GaN and silicon carbide", "design": {"channel": "4H-SiC", "host": "Si", "guest": "Ta", "share": 0.3, "nitrogen": 0.1}, "what": "one periodic stack of amorphous Si₀.₇Ta₀.₃O₁.₈₄N₀.₂ and 4H-SiC(0001), with two interfaces", "formula": "Ta10C120H24N8O73Si144", "method": "Quenched from the melt with the learned potential PET-MAD, and partly relaxed in r²SCAN with the channel's inner planes held. The barriers use this stack's line-up, HSE06 edges for the channel, and dielectric-dependent PBE0 edges for the vibrating glass. The channel is two mirrored halves, whose backs are capped with hydrogen and face each other across a gap.", "check_against_measurements": {"summary": "Barriers for holes were compared with 18 photoemission values from three groups, mostly of simple oxides on GaN. A change of insulator within one group's values was 0.63 eV off, against 1.03 eV for predicting no change, but among the metal oxides alone it was hardly better than predicting no change. Barriers for electrons failed the same check (1.6 eV off, no better than no change), and oxynitrides, the interface's own dipole and the other properties are unchecked.", "properties": {"barrier for holes": {"bar": "missed, with an error in a change of 0.63 eV, where 0.5 was allowed and predicting no change gives 1.03", "least_change_taken_as_resolved": "0.65 eV"}}, "failed": {"barrier for electrons": "an error in a change of 1.63 eV, against a bar of 0.50 and 1.60 for predicting no change"}}, "known_limit": "Against 12 measured cases on GaN and SiC, ten of this method's conduction edges were within about 0.8 eV, as often high as low. MgO's was about 3 eV too low, and that of an oxide of Al and Ti 1.5 eV too high. So a change in the barrier for electrons between insulators was no better than predicting none.", "caveats": ["By our own rule, a cell is partly crystallised if its cations' strongest Bragg peak is over half a perfect crystal's. Glassy ones have 0.15 to 0.4 of it, and some lie between.", "The hybrid's gaps of these glasses can miss those of real films by about 2 eV either way. Silica's is 9.9 eV against a measured 8.9 (Afanas'ev and Stesmans, 2000), and MgO's barriers on GaN are 2.3 eV for holes and 0.1 for electrons, against a measured 1.2 and 2.8 (Supardan and colleagues, 2019)."], "against_photoemission": "This very pair wasn't compared. In the check's SiO₂ on 4H-SiC, the insulator's conduction edge over the channel's valence edge is 0.13 eV above one group's measured value, and the barrier for holes is 0.88 eV above one group's measured value. Nitrogen moves the valence edge, and this design may miss by another amount.", "quench_ps": 13.8, "partly_crystallised": false, "strongest_bragg_peak_of_the_cations": 0.29, "barriers_ev": {"electrons": 1.441, "holes": 1.992}, "r2scan_gap_at_one_k_point_ev": 1.845, "largest_force_left_ev_angstrom": 0.042, "structure_from_learned_potential": {"lattice_angstrom": [[9.228, 5.328, 0.0], [-9.228, 5.328, 0.0], [0.0, 0.0, 47.252]], "sites_fractional": [["Si", 0.9972, 0.4968, 0.5796], ["Si", 0.1698, 0.8328, 0.5788], ["Si", 0.9986, 0.0004, 0.5789], ["Si", 0.1729, 0.334, 0.5823], ["Si", 0.3348, 0.6649, 0.5793], ["Si", 0.3299, 0.1608, 0.5789], ["Si", 0.504, 0.5036, 0.58], ["Si", 0.6717, 0.8373, 0.5794], ["Si", 0.504, 0.009, 0.5799], ["Si", 0.6692, 0.3415, 0.581], ["Si", 0.8369, 0.6695, 0.5772], ["Si", 0.8363, 0.1671, 0.5791], ["C", 0.1664, 0.6645, 0.5669], ["C", 0.3349, 0.9993, 0.5656], ["C", 0.1671, 0.1664, 0.5662], ["C", 0.3362, 0.5, 0.5669], ["C", 0.5021, 0.8373, 0.5679], ["C", 0.4984, 0.332, 0.5676], ["C", 0.6681, 0.6695, 0.5657], ["C", 0.8344, 0.0009, 0.565], ["C", 0.671, 0.1739, 0.5675], ["C", 0.8345, 0.5008, 0.5655], ["C", 0.0044, 0.8361, 0.5664], ["C", 0.0047, 0.3341, 0.5674], ["Si", 0.1663, 0.6659, 0.5267], ["Si", 0.3336, 1.0, 0.5262], ["Si", 0.1666, 0.167, 0.5266], ["Si", 0.3336, 0.4993, 0.5269], ["Si", 0.5005, 0.8342, 0.5271], ["Si", 0.4995, 0.333, 0.527], ["Si", 0.6664, 0.6672, 0.5262], ["Si", 0.8336, 0.0002, 0.526], ["Si", 0.6675, 0.1685, 0.527], ["Si", 0.8331, 0.4993, 0.5262], ["Si", 0.001, 0.8342, 0.5263], ["Si", 0.0012, 0.3333, 0.5271], ["C", 0.1667, 0.5, 0.5135], ["C", 0.3333, 0.8333, 0.5135], ["C", 0.1667, 1.0, 0.5135], ["C", 0.3333, 0.3333, 0.5135], ["C", 0.5, 0.6667, 0.5135], ["C", 0.5, 0.1667, 0.5135], ["C", 0.6667, 0.5, 0.5135], ["C", 0.8333, 0.8333, 0.5135], ["C", 0.6667, 1.0, 0.5135], ["C", 0.8333, 0.3333, 0.5135], ["C", 0.0, 0.6667, 0.5135], ["C", 0.0, 0.1667, 0.5135], ["Si", 0.1667, 0.5, 0.4734], ["Si", 0.3333, 0.8333, 0.4734], ["Si", 0.1667, 1.0, 0.4734], ["Si", 0.3333, 0.3333, 0.4734], ["Si", 0.5, 0.6667, 0.4734], ["Si", 0.5, 0.1667, 0.4734], ["Si", 0.6667, 0.5, 0.4734], ["Si", 0.8333, 0.8333, 0.4734], ["Si", 0.6667, 1.0, 0.4734], ["Si", 0.8333, 0.3333, 0.4734], ["Si", 0.0, 0.6667, 0.4734], ["Si", 0.0, 0.1667, 0.4734], ["C", 0.1667, 0.6667, 0.46], ["C", 0.3333, 0.0, 0.46], ["C", 0.1667, 0.1667, 0.46], ["C", 0.3333, 0.5, 0.46], ["C", 0.5, 0.8333, 0.46], ["C", 0.5, 0.3333, 0.46], ["C", 0.6667, 0.6667, 0.46], ["C", 0.8333, 0.0, 0.46], ["C", 0.6667, 0.1667, 0.46], ["C", 0.8333, 0.5, 0.46], ["C", 0.0, 0.8333, 0.46], ["C", 0.0, 0.3333, 0.46], ["Si", 0.1667, 0.6667, 0.4201], ["Si", 0.3333, 0.0, 0.4201], ["Si", 0.1667, 0.1667, 0.4201], ["Si", 0.3333, 0.5, 0.4201], ["Si", 0.5, 0.8333, 0.4201], ["Si", 0.5, 0.3333, 0.4201], ["Si", 0.6667, 0.6667, 0.4201], ["Si", 0.8333, 0.0, 0.4201], ["Si", 0.6667, 0.1667, 0.4201], ["Si", 0.8333, 0.5, 0.4201], ["Si", 0.0, 0.8333, 0.4201], ["Si", 0.0, 0.3333, 0.4201], ["C", 1.0, 0.5, 0.4069], ["C", 0.1667, 0.8333, 0.4069], ["C", 0.0, 0.0, 0.4069], ["C", 0.1667, 0.3333, 0.4069], ["C", 0.3333, 0.6667, 0.4069], ["C", 0.3333, 0.1667, 0.4069], ["C", 0.5, 0.5, 0.4069], ["C", 0.6667, 0.8333, 0.4069], ["C", 0.5, 1.0, 0.4069], ["C", 0.6667, 0.3333, 0.4069], ["C", 0.8333, 0.6667, 0.4069], ["C", 0.8333, 0.1667, 0.4069], ["Si", 1.0, 0.5, 0.3668], ["Si", 0.1667, 0.8333, 0.3668], ["Si", 0.0, 0.0, 0.3668], ["Si", 0.1667, 0.3333, 0.3668], ["Si", 0.3333, 0.6667, 0.3668], ["Si", 0.3333, 0.1667, 0.3668], ["Si", 0.5, 0.5, 0.3668], ["Si", 0.6667, 0.8333, 0.3668], ["Si", 0.5, 1.0, 0.3668], ["Si", 0.6667, 0.3333, 0.3668], ["Si", 0.8333, 0.6667, 0.3668], ["Si", 0.8333, 0.1667, 0.3668], ["C", 0.1667, 0.6667, 0.3535], ["C", 0.3333, 0.0, 0.3535], ["C", 0.1667, 0.1667, 0.3535], ["C", 0.3333, 0.5, 0.3535], ["C", 0.5, 0.8333, 0.3535], ["C", 0.5, 0.3333, 0.3535], ["C", 0.6667, 0.6667, 0.3535], ["C", 0.8333, 0.0, 0.3535], ["C", 0.6667, 0.1667, 0.3535], ["C", 0.8333, 0.5, 0.3535], ["C", 0.0, 0.8333, 0.3535], ["C", 0.0, 0.3333, 0.3535], ["H", 0.1667, 0.6667, 0.3308], ["H", 0.3333, 0.0, 0.3308], ["H", 0.1667, 0.1667, 0.3308], ["H", 0.3333, 0.5, 0.3308], ["H", 0.5, 0.8333, 0.3308], ["H", 0.5, 0.3333, 0.3308], ["H", 0.6667, 0.6667, 0.3308], ["H", 0.8333, 0.0, 0.3308], ["H", 0.6667, 0.1667, 0.3308], ["H", 0.8333, 0.5, 0.3308], ["H", 0.0, 0.8333, 0.3308], ["H", 0.0, 0.3333, 0.3308], ["Si", 0.0008, 0.5097, 0.9989], ["Si", 0.1643, 0.8352, 0.9999], ["Si", 0.0028, 0.0062, 0.9997], ["Si", 0.1661, 0.3375, 0.0002], ["Si", 0.3323, 0.6702, 0.999], ["Si", 0.337, 0.1692, 0.9991], ["Si", 0.4982, 0.504, 0.9993], ["Si", 0.6677, 0.8487, 0.9975], ["Si", 0.4936, 0.0002, 0.0015], ["Si", 0.6667, 0.336, 0.0002], ["Si", 0.8291, 0.6713, 0.0018], ["Si", 0.8349, 0.1728, 0.0007], ["C", 0.1673, 0.6708, 0.0132], ["C", 0.3289, 0.0015, 0.0139], ["C", 0.1698, 0.1714, 0.0125], ["C", 0.3328, 0.503, 0.0134], ["C", 0.4993, 0.8364, 0.0128], ["C", 0.5012, 0.3383, 0.0127], ["C", 0.663, 0.6748, 0.0117], ["C", 0.8356, 0.0054, 0.0131], ["C", 0.6649, 0.1685, 0.0135], ["C", 0.8316, 0.5032, 0.0132], ["C", 0.9987, 0.8372, 0.0135], ["C", 0.0005, 0.3405, 0.0126], ["Si", 0.167, 0.6674, 0.0531], ["Si", 0.3322, 0.9999, 0.0535], ["Si", 0.1676, 0.1675, 0.0529], ["Si", 0.3333, 0.5005, 0.0531], ["Si", 0.5, 0.8334, 0.053], ["Si", 0.5001, 0.3342, 0.053], ["Si", 0.6654, 0.6685, 0.0527], ["Si", 0.8334, 0.0003, 0.0531], ["Si", 0.6663, 0.167, 0.0534], ["Si", 0.8331, 0.5002, 0.0533], ["Si", 0.0001, 0.8343, 0.0534], ["Si", 0.0004, 0.3351, 0.053], ["C", 0.1667, 0.5, 0.0665], ["C", 0.3333, 0.8333, 0.0665], ["C", 0.1667, 1.0, 0.0665], ["C", 0.3333, 0.3333, 0.0665], ["C", 0.5, 0.6667, 0.0665], ["C", 0.5, 0.1667, 0.0665], ["C", 0.6667, 0.5, 0.0665], ["C", 0.8333, 0.8333, 0.0665], ["C", 0.6667, 1.0, 0.0665], ["C", 0.8333, 0.3333, 0.0665], ["C", 0.0, 0.6667, 0.0665], ["C", 0.0, 0.1667, 0.0665], ["Si", 0.1667, 0.5, 0.1066], ["Si", 0.3333, 0.8333, 0.1066], ["Si", 0.1667, 1.0, 0.1066], ["Si", 0.3333, 0.3333, 0.1066], ["Si", 0.5, 0.6667, 0.1066], ["Si", 0.5, 0.1667, 0.1066], ["Si", 0.6667, 0.5, 0.1066], ["Si", 0.8333, 0.8333, 0.1066], ["Si", 0.6667, 1.0, 0.1066], ["Si", 0.8333, 0.3333, 0.1066], ["Si", 0.0, 0.6667, 0.1066], ["Si", 0.0, 0.1667, 0.1066], ["C", 0.1667, 0.6667, 0.1199], ["C", 0.3333, 0.0, 0.1199], ["C", 0.1667, 0.1667, 0.1199], ["C", 0.3333, 0.5, 0.1199], ["C", 0.5, 0.8333, 0.1199], ["C", 0.5, 0.3333, 0.1199], ["C", 0.6667, 0.6667, 0.1199], ["C", 0.8333, 0.0, 0.1199], ["C", 0.6667, 0.1667, 0.1199], ["C", 0.8333, 0.5, 0.1199], ["C", 0.0, 0.8333, 0.1199], ["C", 0.0, 0.3333, 0.1199], ["Si", 0.1667, 0.6667, 0.1599], ["Si", 0.3333, 0.0, 0.1599], ["Si", 0.1667, 0.1667, 0.1599], ["Si", 0.3333, 0.5, 0.1599], ["Si", 0.5, 0.8333, 0.1599], ["Si", 0.5, 0.3333, 0.1599], ["Si", 0.6667, 0.6667, 0.1599], ["Si", 0.8333, 0.0, 0.1599], ["Si", 0.6667, 0.1667, 0.1599], ["Si", 0.8333, 0.5, 0.1599], ["Si", 0.0, 0.8333, 0.1599], ["Si", 0.0, 0.3333, 0.1599], ["C", 1.0, 0.5, 0.1731], ["C", 0.1667, 0.8333, 0.1731], ["C", 0.0, 0.0, 0.1731], ["C", 0.1667, 0.3333, 0.1731], ["C", 0.3333, 0.6667, 0.1731], ["C", 0.3333, 0.1667, 0.1731], ["C", 0.5, 0.5, 0.1731], ["C", 0.6667, 0.8333, 0.1731], ["C", 0.5, 1.0, 0.1731], ["C", 0.6667, 0.3333, 0.1731], ["C", 0.8333, 0.6667, 0.1731], ["C", 0.8333, 0.1667, 0.1731], ["Si", 1.0, 0.5, 0.2131], ["Si", 0.1667, 0.8333, 0.2131], ["Si", 0.0, 0.0, 0.2131], ["Si", 0.1667, 0.3333, 0.2131], ["Si", 0.3333, 0.6667, 0.2131], ["Si", 0.3333, 0.1667, 0.2131], ["Si", 0.5, 0.5, 0.2131], ["Si", 0.6667, 0.8333, 0.2131], ["Si", 0.5, 1.0, 0.2131], ["Si", 0.6667, 0.3333, 0.2131], ["Si", 0.8333, 0.6667, 0.2131], ["Si", 0.8333, 0.1667, 0.2131], ["C", 0.1667, 0.6667, 0.2265], ["C", 0.3333, 0.0, 0.2265], ["C", 0.1667, 0.1667, 0.2265], ["C", 0.3333, 0.5, 0.2265], ["C", 0.5, 0.8333, 0.2265], ["C", 0.5, 0.3333, 0.2265], ["C", 0.6667, 0.6667, 0.2265], ["C", 0.8333, 0.0, 0.2265], ["C", 0.6667, 0.1667, 0.2265], ["C", 0.8333, 0.5, 0.2265], ["C", 0.0, 0.8333, 0.2265], ["C", 0.0, 0.3333, 0.2265], ["H", 0.1667, 0.6667, 0.2491], ["H", 0.3333, 0.0, 0.2491], ["H", 0.1667, 0.1667, 0.2491], ["H", 0.3333, 0.5, 0.2491], ["H", 0.5, 0.8333, 0.2491], ["H", 0.5, 0.3333, 0.2491], ["H", 0.6667, 0.6667, 0.2491], ["H", 0.8333, 0.0, 0.2491], ["H", 0.6667, 0.1667, 0.2491], ["H", 0.8333, 0.5, 0.2491], ["H", 0.0, 0.8333, 0.2491], ["H", 0.0, 0.3333, 0.2491], ["O", 0.7322, 0.5493, 0.7087], ["O", 0.6232, 0.6271, 0.8035], ["Si", 0.3169, 0.6562, 0.6469], ["O", 0.0735, 0.1126, 0.8253], ["Ta", 0.9729, 0.6858, 0.944], ["O", 0.4133, 0.8272, 0.6537], ["N", 0.978, 0.8308, 0.86], ["Si", 0.8403, 0.2553, 0.7343], ["O", 0.6723, 0.3783, 0.6153], ["O", 0.5251, 0.7565, 0.8385], ["Ta", 0.3249, 0.5052, 0.9461], ["O", 0.4624, 0.5923, 0.7194], ["O", 0.2646, 0.649, 0.8612], ["O", 0.0176, 0.3456, 0.6575], ["Ta", 0.2441, 0.3116, 0.8331], ["O", 0.3889, 0.0261, 0.7795], ["O", 0.3958, 0.9838, 0.721], ["N", 0.994, 0.0124, 0.6157], ["O", 0.0287, 0.4502, 0.8921], ["Si", 0.1619, 0.1504, 0.6264], ["Si", 0.5443, 0.983, 0.7287], ["O", 0.6869, 0.647, 0.8579], ["N", 0.2968, 0.7263, 0.8032], ["O", 0.4779, 0.001, 0.9671], ["Si", 0.0594, 0.169, 0.7301], ["O", 0.2665, 0.5628, 0.7563], ["Si", 0.008, 0.0191, 0.9311], ["O", 0.8619, 0.5311, 0.8634], ["O", 0.2677, 0.9621, 0.6735], ["Si", 0.997, 0.4808, 0.6476], ["O", 0.1431, 0.8237, 0.9654], ["O", 0.3334, 0.6485, 0.6132], ["O", 0.8808, 0.4227, 0.7379], ["O", 0.9683, 0.2311, 0.7482], ["Si", 0.3727, 0.6709, 0.7325], ["O", 0.6962, 0.7092, 0.7561], ["Si", 0.7501, 0.0436, 0.9438], ["O", 0.3627, 0.1661, 0.965], ["O", 0.8303, 0.1451, 0.6134], ["Ta", 0.3467, 0.1794, 0.7665], ["N", 0.1897, 0.3161, 0.6178], ["O", 0.157, 0.1443, 0.915], ["O", 0.6772, 0.8909, 0.963], ["Si", 0.8409, 0.6606, 0.8511], ["O", 0.2965, 0.2249, 0.8646], ["Si", 0.9576, 0.566, 0.7587], ["O", 0.1848, 0.8346, 0.6139], ["O", 0.8223, 0.5869, 0.7684], ["Ta", 0.1845, 0.3437, 0.6671], ["O", 0.8373, 0.175, 0.9663], ["Ta", 0.5215, 0.163, 0.9435], ["O", 0.155, 0.3007, 0.7057], ["Si", 0.8043, 0.0547, 0.6937], ["O", 0.2958, 0.5131, 0.9061], ["O", 0.4873, 0.8285, 0.7454], ["O", 0.1685, 0.903, 0.8079], ["Ta", 0.3353, 0.9404, 0.6398], ["O", 0.0342, 0.525, 0.7836], ["O", 0.8873, 0.8748, 0.7905], ["Si", 0.8353, 0.0069, 0.6278], ["O", 0.6339, 0.9595, 0.7021], ["O", 0.2742, 0.692, 0.7076], ["Si", 0.0708, 0.8527, 0.8908], ["O", 0.6577, 0.3213, 0.9647], ["O", 0.8304, 0.6618, 0.6113], ["O", 0.4852, 0.501, 0.9639], ["O", 0.2949, 0.1238, 0.6142], ["N", 0.0102, 0.7339, 0.6895], ["Si", 0.1898, 0.4987, 0.88], ["Si", 0.2003, 0.5575, 0.7881], ["O", 0.7171, 0.5896, 0.6589], ["O", 0.5373, 0.5211, 0.6143], ["O", 0.1472, 0.363, 0.8598], ["O", 0.6476, 0.0935, 0.9266], ["O", 0.2054, 0.4298, 0.8053], ["O", 0.0855, 0.7176, 0.7439], ["O", 0.6727, 0.1341, 0.7439], ["Si", 0.9441, 0.5371, 0.8926], ["O", 0.3426, 0.5358, 0.6627], ["Si", 0.6866, 0.5329, 0.6269], ["O", 0.9274, 0.0366, 0.7113], ["Si", 0.321, 0.9012, 0.8041], ["N", 0.179, 0.1321, 0.7463], ["O", 0.3303, 0.2514, 0.8], ["Si", 0.5654, 0.6293, 0.8351], ["N", 0.3311, 0.6607, 0.9628], ["O", 0.8684, 0.4749, 0.6659], ["O", 0.9771, 0.4808, 0.6138], ["O", 0.6985, 0.8603, 0.614], ["Si", 0.7795, 0.6957, 0.7871], ["Si", 0.3736, 0.7577, 0.837], ["O", 0.4971, 0.0378, 0.614], ["O", 0.4976, 0.3586, 0.749], ["Si", 0.8433, 0.5998, 0.6813], ["Ta", 0.1852, 0.812, 0.709], ["O", 0.8455, 0.5207, 0.9192], ["O", 0.1721, 0.3455, 0.965], ["N", 0.9847, 0.8561, 0.9203], ["O", 0.1536, 0.6221, 0.6537], ["O", 0.4408, 0.2052, 0.9109], ["O", 0.8712, 0.6792, 0.8171], ["O", 0.8419, 0.2208, 0.7004], ["O", 0.8271, 0.6744, 0.9669], ["O", 0.9957, 0.5367, 0.965], ["Ta", 0.6001, 0.5485, 0.7344], ["Ta", 0.0175, 0.9209, 0.8215], ["O", 0.2346, 0.9806, 0.887], ["O", 0.8704, 0.0405, 0.9227], ["O", 0.0141, 0.0195, 0.9654], ["O", 0.823, 0.019, 0.6611], ["O", 0.4259, 0.4767, 0.84], ["Si", 0.2855, 0.1488, 0.8945], ["O", 0.0797, 0.7054, 0.8984], ["O", 0.403, 0.9264, 0.8352], ["O", 0.1826, 0.1659, 0.6605]]}, "structure_after_r2scan": {"lattice_angstrom": [[9.228, 5.328, 0.0], [-9.228, 5.328, 0.0], [0.0, 0.0, 47.252]], "sites_fractional": [["Si", 0.9959, 0.4935, 0.5799], ["Si", 0.1683, 0.8291, 0.5792], ["Si", 0.9968, 0.9971, 0.5788], ["Si", 0.1716, 0.3311, 0.5827], ["Si", 0.3333, 0.6615, 0.5796], ["Si", 0.3293, 0.158, 0.5791], ["Si", 0.5029, 0.501, 0.5802], ["Si", 0.6696, 0.8335, 0.5793], ["Si", 0.5022, 0.0052, 0.5805], ["Si", 0.6679, 0.3386, 0.5811], ["Si", 0.8355, 0.6667, 0.5777], ["Si", 0.8342, 0.164, 0.5796], ["C", 0.1653, 0.6615, 0.5671], ["C", 0.3338, 0.9963, 0.5659], ["C", 0.1664, 0.1641, 0.5664], ["C", 0.3352, 0.4974, 0.5671], ["C", 0.5003, 0.8341, 0.5682], ["C", 0.4971, 0.3294, 0.5677], ["C", 0.6674, 0.6668, 0.5657], ["C", 0.8327, 0.9985, 0.5651], ["C", 0.6693, 0.1708, 0.5679], ["C", 0.8339, 0.4987, 0.5658], ["C", 0.0031, 0.833, 0.5667], ["C", 0.003, 0.3308, 0.5677], ["Si", 0.166, 0.6654, 0.5268], ["Si", 0.3334, 0.9993, 0.5263], ["Si", 0.1665, 0.1666, 0.5267], ["Si", 0.3334, 0.4988, 0.527], ["Si", 0.5001, 0.8337, 0.5272], ["Si", 0.4992, 0.3324, 0.5271], ["Si", 0.6663, 0.6668, 0.5263], ["Si", 0.8334, 0.9998, 0.526], ["Si", 0.6672, 0.168, 0.5272], ["Si", 0.8331, 0.499, 0.5264], ["Si", 0.0008, 0.8335, 0.5264], ["Si", 0.001, 0.3327, 0.5273], ["C", 0.1667, 0.5, 0.5135], ["C", 0.3333, 0.8333, 0.5135], ["C", 0.1667, 1.0, 0.5135], ["C", 0.3333, 0.3333, 0.5135], ["C", 0.5, 0.6667, 0.5135], ["C", 0.5, 0.1667, 0.5135], ["C", 0.6667, 0.5, 0.5135], ["C", 0.8333, 0.8333, 0.5135], ["C", 0.6667, 1.0, 0.5135], ["C", 0.8333, 0.3333, 0.5135], ["C", 0.0, 0.6667, 0.5135], ["C", 0.0, 0.1667, 0.5135], ["Si", 0.1667, 0.5, 0.4734], ["Si", 0.3333, 0.8333, 0.4734], ["Si", 0.1667, 1.0, 0.4734], ["Si", 0.3333, 0.3333, 0.4734], ["Si", 0.5, 0.6667, 0.4734], ["Si", 0.5, 0.1667, 0.4734], ["Si", 0.6667, 0.5, 0.4734], ["Si", 0.8333, 0.8333, 0.4734], ["Si", 0.6667, 1.0, 0.4734], ["Si", 0.8333, 0.3333, 0.4734], ["Si", 0.0, 0.6667, 0.4734], ["Si", 0.0, 0.1667, 0.4734], ["C", 0.1667, 0.6667, 0.46], ["C", 0.3333, 0.0, 0.46], ["C", 0.1667, 0.1667, 0.46], ["C", 0.3333, 0.5, 0.46], ["C", 0.5, 0.8333, 0.46], ["C", 0.5, 0.3333, 0.46], ["C", 0.6667, 0.6667, 0.46], ["C", 0.8333, 0.0, 0.46], ["C", 0.6667, 0.1667, 0.46], ["C", 0.8333, 0.5, 0.46], ["C", 0.0, 0.8333, 0.46], ["C", 0.0, 0.3333, 0.46], ["Si", 0.1667, 0.6667, 0.4201], ["Si", 0.3333, 0.0, 0.4201], ["Si", 0.1667, 0.1667, 0.4201], ["Si", 0.3333, 0.5, 0.4201], ["Si", 0.5, 0.8333, 0.4201], ["Si", 0.5, 0.3333, 0.4201], ["Si", 0.6667, 0.6667, 0.4201], ["Si", 0.8333, 0.0, 0.4201], ["Si", 0.6667, 0.1667, 0.4201], ["Si", 0.8333, 0.5, 0.4201], ["Si", 0.0, 0.8333, 0.4201], ["Si", 0.0, 0.3333, 0.4201], ["C", 1.0, 0.5, 0.4069], ["C", 0.1667, 0.8333, 0.4069], ["C", 0.0, 0.0, 0.4069], ["C", 0.1667, 0.3333, 0.4069], ["C", 0.3333, 0.6667, 0.4069], ["C", 0.3333, 0.1667, 0.4069], ["C", 0.5, 0.5, 0.4069], ["C", 0.6667, 0.8333, 0.4069], ["C", 0.5, 1.0, 0.4069], ["C", 0.6667, 0.3333, 0.4069], ["C", 0.8333, 0.6667, 0.4069], ["C", 0.8333, 0.1667, 0.4069], ["Si", 1.0, 0.5, 0.3668], ["Si", 0.1667, 0.8333, 0.3668], ["Si", 0.0, 0.0, 0.3668], ["Si", 0.1667, 0.3333, 0.3668], ["Si", 0.3333, 0.6667, 0.3668], ["Si", 0.3333, 0.1667, 0.3668], ["Si", 0.5, 0.5, 0.3668], ["Si", 0.6667, 0.8333, 0.3668], ["Si", 0.5, 1.0, 0.3668], ["Si", 0.6667, 0.3333, 0.3668], ["Si", 0.8333, 0.6667, 0.3668], ["Si", 0.8333, 0.1667, 0.3668], ["C", 0.1667, 0.6667, 0.3535], ["C", 0.3333, 0.0, 0.3535], ["C", 0.1667, 0.1667, 0.3535], ["C", 0.3333, 0.5, 0.3535], ["C", 0.5, 0.8333, 0.3535], ["C", 0.5, 0.3333, 0.3535], ["C", 0.6667, 0.6667, 0.3535], ["C", 0.8333, 0.0, 0.3535], ["C", 0.6667, 0.1667, 0.3535], ["C", 0.8333, 0.5, 0.3535], ["C", 0.0, 0.8333, 0.3535], ["C", 0.0, 0.3333, 0.3535], ["H", 0.1667, 0.6667, 0.3308], ["H", 0.3333, 0.0, 0.3308], ["H", 0.1667, 0.1667, 0.3308], ["H", 0.3333, 0.5, 0.3308], ["H", 0.5, 0.8333, 0.3308], ["H", 0.5, 0.3333, 0.3308], ["H", 0.6667, 0.6667, 0.3308], ["H", 0.8333, 0.0, 0.3308], ["H", 0.6667, 0.1667, 0.3308], ["H", 0.8333, 0.5, 0.3308], ["H", 0.0, 0.8333, 0.3308], ["H", 0.0, 0.3333, 0.3308], ["Si", 0.0004, 0.5057, 0.9999], ["Si", 0.1632, 0.8317, 0.0002], ["Si", 0.0022, 0.0032, 0.9998], ["Si", 0.166, 0.3344, 0.0006], ["Si", 0.3317, 0.667, 0.9992], ["Si", 0.3364, 0.1666, 0.9995], ["Si", 0.4985, 0.5013, 0.9997], ["Si", 0.6677, 0.8462, 0.998], ["Si", 0.4931, 0.9978, 0.0017], ["Si", 0.6658, 0.3328, 0.0005], ["Si", 0.8296, 0.6686, 0.0017], ["Si", 0.8346, 0.1697, 0.001], ["C", 0.1673, 0.6684, 0.0136], ["C", 0.3281, 0.9987, 0.0141], ["C", 0.1691, 0.1686, 0.0126], ["C", 0.3328, 0.5005, 0.0137], ["C", 0.4987, 0.8339, 0.0129], ["C", 0.5009, 0.336, 0.013], ["C", 0.6637, 0.6727, 0.0117], ["C", 0.8358, 0.0032, 0.0134], ["C", 0.6649, 0.166, 0.0136], ["C", 0.8309, 0.5006, 0.0134], ["C", 0.9981, 0.8349, 0.0136], ["C", 0.0002, 0.3375, 0.0129], ["Si", 0.1671, 0.667, 0.0532], ["Si", 0.3317, 0.9993, 0.0535], ["Si", 0.1675, 0.167, 0.0529], ["Si", 0.3332, 0.5, 0.0533], ["Si", 0.4997, 0.8329, 0.053], ["Si", 0.4999, 0.3338, 0.0531], ["Si", 0.6656, 0.6683, 0.0527], ["Si", 0.8335, 0.9999, 0.0531], ["Si", 0.6663, 0.1664, 0.0534], ["Si", 0.8328, 0.4997, 0.0533], ["Si", 0.9999, 0.8339, 0.0533], ["Si", 0.0003, 0.3345, 0.0531], ["C", 0.1667, 0.5, 0.0665], ["C", 0.3333, 0.8333, 0.0665], ["C", 0.1667, 1.0, 0.0665], ["C", 0.3333, 0.3333, 0.0665], ["C", 0.5, 0.6667, 0.0665], ["C", 0.5, 0.1667, 0.0665], ["C", 0.6667, 0.5, 0.0665], ["C", 0.8333, 0.8333, 0.0665], ["C", 0.6667, 1.0, 0.0665], ["C", 0.8333, 0.3333, 0.0665], ["C", 0.0, 0.6667, 0.0665], ["C", 0.0, 0.1667, 0.0665], ["Si", 0.1667, 0.5, 0.1066], ["Si", 0.3333, 0.8333, 0.1066], ["Si", 0.1667, 1.0, 0.1066], ["Si", 0.3333, 0.3333, 0.1066], ["Si", 0.5, 0.6667, 0.1066], ["Si", 0.5, 0.1667, 0.1066], ["Si", 0.6667, 0.5, 0.1066], ["Si", 0.8333, 0.8333, 0.1066], ["Si", 0.6667, 1.0, 0.1066], ["Si", 0.8333, 0.3333, 0.1066], ["Si", 0.0, 0.6667, 0.1066], ["Si", 0.0, 0.1667, 0.1066], ["C", 0.1667, 0.6667, 0.1199], ["C", 0.3333, 0.0, 0.1199], ["C", 0.1667, 0.1667, 0.1199], ["C", 0.3333, 0.5, 0.1199], ["C", 0.5, 0.8333, 0.1199], ["C", 0.5, 0.3333, 0.1199], ["C", 0.6667, 0.6667, 0.1199], ["C", 0.8333, 0.0, 0.1199], ["C", 0.6667, 0.1667, 0.1199], ["C", 0.8333, 0.5, 0.1199], ["C", 0.0, 0.8333, 0.1199], ["C", 0.0, 0.3333, 0.1199], ["Si", 0.1667, 0.6667, 0.1599], ["Si", 0.3333, 0.0, 0.1599], ["Si", 0.1667, 0.1667, 0.1599], ["Si", 0.3333, 0.5, 0.1599], ["Si", 0.5, 0.8333, 0.1599], ["Si", 0.5, 0.3333, 0.1599], ["Si", 0.6667, 0.6667, 0.1599], ["Si", 0.8333, 0.0, 0.1599], ["Si", 0.6667, 0.1667, 0.1599], ["Si", 0.8333, 0.5, 0.1599], ["Si", 0.0, 0.8333, 0.1599], ["Si", 0.0, 0.3333, 0.1599], ["C", 1.0, 0.5, 0.1731], ["C", 0.1667, 0.8333, 0.1731], ["C", 0.0, 0.0, 0.1731], ["C", 0.1667, 0.3333, 0.1731], ["C", 0.3333, 0.6667, 0.1731], ["C", 0.3333, 0.1667, 0.1731], ["C", 0.5, 0.5, 0.1731], ["C", 0.6667, 0.8333, 0.1731], ["C", 0.5, 1.0, 0.1731], ["C", 0.6667, 0.3333, 0.1731], ["C", 0.8333, 0.6667, 0.1731], ["C", 0.8333, 0.1667, 0.1731], ["Si", 1.0, 0.5, 0.2131], ["Si", 0.1667, 0.8333, 0.2131], ["Si", 0.0, 0.0, 0.2131], ["Si", 0.1667, 0.3333, 0.2131], ["Si", 0.3333, 0.6667, 0.2131], ["Si", 0.3333, 0.1667, 0.2131], ["Si", 0.5, 0.5, 0.2131], ["Si", 0.6667, 0.8333, 0.2131], ["Si", 0.5, 1.0, 0.2131], ["Si", 0.6667, 0.3333, 0.2131], ["Si", 0.8333, 0.6667, 0.2131], ["Si", 0.8333, 0.1667, 0.2131], ["C", 0.1667, 0.6667, 0.2265], ["C", 0.3333, 0.0, 0.2265], ["C", 0.1667, 0.1667, 0.2265], ["C", 0.3333, 0.5, 0.2265], ["C", 0.5, 0.8333, 0.2265], ["C", 0.5, 0.3333, 0.2265], ["C", 0.6667, 0.6667, 0.2265], ["C", 0.8333, 0.0, 0.2265], ["C", 0.6667, 0.1667, 0.2265], ["C", 0.8333, 0.5, 0.2265], ["C", 0.0, 0.8333, 0.2265], ["C", 0.0, 0.3333, 0.2265], ["H", 0.1667, 0.6667, 0.2491], ["H", 0.3333, 0.0, 0.2491], ["H", 0.1667, 0.1667, 0.2491], ["H", 0.3333, 0.5, 0.2491], ["H", 0.5, 0.8333, 0.2491], ["H", 0.5, 0.3333, 0.2491], ["H", 0.6667, 0.6667, 0.2491], ["H", 0.8333, 0.0, 0.2491], ["H", 0.6667, 0.1667, 0.2491], ["H", 0.8333, 0.5, 0.2491], ["H", 0.0, 0.8333, 0.2491], ["H", 0.0, 0.3333, 0.2491], ["O", 0.7209, 0.5188, 0.7087], ["O", 0.6225, 0.6126, 0.8039], ["Si", 0.312, 0.6472, 0.647], ["O", 0.063, 0.0819, 0.8267], ["Ta", 0.9729, 0.6732, 0.9441], ["O", 0.4065, 0.818, 0.6541], ["N", 0.9666, 0.8038, 0.8604], ["Si", 0.8402, 0.2331, 0.7349], ["O", 0.6705, 0.3742, 0.6156], ["O", 0.5185, 0.724, 0.8411], ["Ta", 0.3263, 0.4979, 0.9462], ["O", 0.4503, 0.573, 0.7189], ["O", 0.2579, 0.6289, 0.862], ["O", 0.0121, 0.3338, 0.6581], ["Ta", 0.2331, 0.2823, 0.8323], ["O", 0.3824, 0.9983, 0.7806], ["O", 0.3947, 0.9738, 0.7233], ["N", 0.991, 0.0077, 0.6157], ["O", 0.0302, 0.4332, 0.8938], ["Si", 0.1591, 0.143, 0.6263], ["Si", 0.5411, 0.9658, 0.7296], ["O", 0.6753, 0.6077, 0.8586], ["N", 0.295, 0.7004, 0.8043], ["O", 0.4762, 0.9966, 0.9674], ["Si", 0.0546, 0.1437, 0.7288], ["O", 0.2609, 0.5443, 0.7564], ["Si", 0.0051, 0.0072, 0.9312], ["O", 0.8618, 0.5077, 0.864], ["O", 0.2623, 0.9477, 0.6746], ["Si", 0.9929, 0.4693, 0.6477], ["O", 0.1395, 0.8144, 0.9657], ["O", 0.3286, 0.6404, 0.6135], ["O", 0.8843, 0.4013, 0.7387], ["O", 0.9672, 0.2054, 0.7482], ["Si", 0.3649, 0.6542, 0.7326], ["O", 0.6843, 0.6722, 0.7558], ["Si", 0.7513, 0.0391, 0.9441], ["O", 0.3639, 0.1636, 0.9654], ["O", 0.8266, 0.1386, 0.614], ["Ta", 0.3381, 0.1467, 0.7648], ["N", 0.1886, 0.3104, 0.6185], ["O", 0.1554, 0.1305, 0.9152], ["O", 0.6762, 0.8877, 0.9636], ["Si", 0.8337, 0.6325, 0.8516], ["O", 0.2901, 0.2034, 0.8642], ["Si", 0.9566, 0.5444, 0.7594], ["O", 0.1806, 0.8263, 0.6145], ["O", 0.8208, 0.5607, 0.7695], ["Ta", 0.1811, 0.3338, 0.6666], ["O", 0.8393, 0.17, 0.9667], ["Ta", 0.5207, 0.1575, 0.9437], ["O", 0.1485, 0.2799, 0.7051], ["Si", 0.797, 0.0338, 0.6936], ["O", 0.2972, 0.496, 0.9058], ["O", 0.482, 0.8096, 0.746], ["O", 0.1668, 0.8748, 0.8111], ["Ta", 0.3302, 0.933, 0.6402], ["O", 0.0311, 0.5049, 0.7849], ["O", 0.8896, 0.8457, 0.7887], ["Si", 0.8314, 0.9989, 0.6275], ["O", 0.6271, 0.9401, 0.7025], ["O", 0.2667, 0.6802, 0.7085], ["Si", 0.0628, 0.8348, 0.8909], ["O", 0.6561, 0.3149, 0.9653], ["O", 0.8273, 0.6588, 0.612], ["O", 0.4858, 0.4958, 0.9645], ["O", 0.2933, 0.1181, 0.6144], ["N", 0.0006, 0.7142, 0.6916], ["Si", 0.1878, 0.4779, 0.8803], ["Si", 0.1959, 0.5341, 0.7884], ["O", 0.7129, 0.5771, 0.6594], ["O", 0.5347, 0.5172, 0.6147], ["O", 0.1459, 0.3435, 0.8597], ["O", 0.6487, 0.0892, 0.9273], ["O", 0.1964, 0.4024, 0.8049], ["O", 0.0833, 0.7001, 0.7456], ["O", 0.6731, 0.113, 0.7452], ["Si", 0.9419, 0.5168, 0.8936], ["O", 0.3382, 0.5279, 0.6633], ["Si", 0.6838, 0.5279, 0.6269], ["O", 0.9187, 0.0117, 0.7107], ["Si", 0.319, 0.8752, 0.8052], ["N", 0.1712, 0.098, 0.744], ["O", 0.3113, 0.2142, 0.7979], ["Si", 0.559, 0.5986, 0.8353], ["N", 0.3285, 0.6507, 0.9632], ["O", 0.8631, 0.4592, 0.6661], ["O", 0.9743, 0.4739, 0.614], ["O", 0.6947, 0.853, 0.6139], ["Si", 0.7746, 0.6686, 0.7866], ["Si", 0.3717, 0.7326, 0.8379], ["O", 0.4943, 0.0293, 0.6149], ["O", 0.4863, 0.3334, 0.7489], ["Si", 0.8352, 0.5803, 0.6818], ["Ta", 0.1763, 0.7991, 0.7105], ["O", 0.8432, 0.5003, 0.9202], ["O", 0.1741, 0.3401, 0.9655], ["N", 0.9803, 0.8436, 0.9206], ["O", 0.1483, 0.6113, 0.6543], ["O", 0.4353, 0.1908, 0.9107], ["O", 0.8634, 0.6541, 0.8178], ["O", 0.8374, 0.1997, 0.701], ["O", 0.8293, 0.6673, 0.9668], ["O", 0.9954, 0.5283, 0.9659], ["Ta", 0.5829, 0.5192, 0.7329], ["Ta", 0.0101, 0.8909, 0.8213], ["O", 0.2273, 0.9616, 0.8872], ["O", 0.8694, 0.0318, 0.9232], ["O", 0.014, 0.0123, 0.9655], ["O", 0.8153, 0.0028, 0.6609], ["O", 0.4203, 0.443, 0.8374], ["Si", 0.2802, 0.1306, 0.8944], ["O", 0.0728, 0.6884, 0.8996], ["O", 0.4051, 0.902, 0.8359], ["O", 0.1787, 0.155, 0.6604]]}, "definitions": "The barrier for holes is the channel's valence edge less the insulator's, and that for electrons is the insulator's conduction edge less the channel's. By our own rule, the glass's valence edge passes over one filled level for every 20 anions, which in oxides usually puts it 0.2 to 0.7 eV under the highest, and with nitrogen can put it further. Its conduction edge passes over up to as many empty levels that are spread over fewer than ten atoms.", "run_times": ["r²SCAN and HSE06 on the channel's crystal (8 atoms): 8 s on 16 vCPUs (Intel Xeon).", "melt, quench and vibrations of the glass with PET-MAD, 6 runs (110 atoms): 2,217 to 2,674 s each on 4 vCPUs (AMD EPYC).", "r²SCAN relaxation of the glass in the DFT code, 6 runs (110 atoms): 264 to 508 s each on 16 vCPUs (AMD EPYC, Intel Xeon).", "levels of the glass in the DFT code, once with HSE06 and twice with dielectric-dependent PBE0, 6 runs (110 atoms): 208 to 388 s each on 16 vCPUs (AMD EPYC, Intel Xeon).", "melt and quench of the insulator on the channel with PET-MAD, 10 runs (283 atoms): 765 to 2,012 s each on 16 vCPUs (AMD EPYC, Intel Xeon).", "r²SCAN relaxation of the stack in the DFT code, 10 runs (379 atoms): 174 to 486 s each on 16 vCPUs (AMD EPYC, Intel Xeon)."]}